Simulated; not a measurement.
{"formula": "BaSr2Au6", "space_group": "P6/mmm", "property": "Mössbauer parameters", "of": {"nucleus": "197Au"}, "method": {"name": "r²SCAN", "program": "dft", "known_error": "Those of linear gold(I) were 11 to 38% too small, and those of square-planar gold(III) up to 1.9 mm/s off, most of all where the measured one is near zero."}, "notes": ["Spin–orbit coupling is left out, which can move the gradients at and beside Au. In our tests it moved some heavy elements' by next to nothing, and Bi's in Bi₂Se₃ by over half.", "The line was fitted to shifts from −1.47 to +2.45 mm/s, so one outside that range may be further off."], "values": {"sites": {"Au": {"isomer_shift_mm_per_s": null, "quadrupole_splitting_mm_per_s": 2.88, "Vzz_1e21_V_per_m2": 27.0, "asymmetry": 0.18, "Vzz_axis": "along c"}}}, "structure": {"cell": {"a": 8.265, "c": 4.037}, "sites": [["Ba", "1a", 0, 0, 0], ["Sr", "2c", "1/3", "2/3", 0], ["Au", "6k", 0.3353, 0, 0.5]], "relaxed_in": "r²SCAN", "starting_structure": "a calculated one from the Alexandria database"}, "ground_state": {"method": "r²SCAN", "program": "dft", "energy_above_hull_meV_per_atom": 10, "magnetic_order": "none"}, "notes_on_the_results": {"notes": ["The parameters are for atoms at rest. Velocities are for the γ ray of 77.3 keV. The splitting has the sign of eQVzz, for the ground level's tabulated quadrupole moment Q of +547 mb (Stone, IAEA, INDC(NDS)-0833, 2021).", "At Au the isomer shift comes out as +5.05 mm/s.", "By Löwdin's projections in the DFT code, Au's d orbitals hold 9.75 electrons, and dxy + dx²−y² − (dxz + dyz)/2 − dz² is −0.02, with z along the axis of Vzz. These counts move charge from anions to cations, so they compare only between sites with like neighbours, and to about 0.03 electron. A positive imbalance makes Vzz more positive, but uneven p orbitals, which aren't counted, often outweigh it.", "The isomer shift is against a source in Pt, from the density at the nucleus by a straight line that is fitted to the measured shifts of 12 sites. It misses those by nearly a fifth of their range, so the shift isn't given as a value."]}, "run_times": {"this_property": ["r²SCAN single point with electric field gradients (9 atoms, 2,000 k-points): 2.4 min on 4 vCPUs (Intel Xeon).", "r²SCAN single point with electric field gradients on a coarser k-mesh as a check (9 atoms, 1,024 k-points): 69 s on 4 vCPUs (Intel Xeon).", "r²SCAN single point (9 atoms, 432 k-points): 29 s on 4 vCPUs (AMD EPYC).", "Together these used 16 vCPU-minutes."]}}